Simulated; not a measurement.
{"formula": "Ca2ZnBiSb", "space_group": "Pmmn", "property": "effective masses", "method": {"name": "r²SCAN+rVV10 without spin–orbit coupling or phonons, as the bare bands' conductivity masses, averaged over each edge's carriers at 300 K", "program": "The DFT code and BoltzTraP2 26.3.1", "known_error": "Our tests don't cover masses that fail their checks, or that are from a gap under 0.1 eV."}, "notes": ["The remaining notes are on the crystal's structure and ground state.", "Without spin–orbit coupling, the gap in r²SCAN+rVV10 of a compound of Pb, Bi or Po can be far wider than the real one, as it is in PbTe and Bi₂Te₃."], "caution": "Some of these results are doubtful; see the notes after them.", "values": {"electron_mass_mₑ": null, "hole_mass_mₑ": null}, "structure": {"origin_choice": 2, "cell": {"a": 4.529, "b": 8.059, "c": 7.843}, "sites": [["Ca", "4e", 0.25, 0.5088, 0.2242], ["Zn", "2a", 0.25, 0.25, 0.5887], ["Bi", "2b", 0.25, 0.75, 0.6039], ["Sb", "2a", 0.25, 0.25, 0.9191]], "relaxed_in": "r²SCAN+rVV10", "starting_structure": "a calculated one from the Alexandria database"}, "ground_state": {"method": "r²SCAN+rVV10", "program": "dft", "energy_above_hull_meV_per_atom": 10, "magnetic_order": "none"}, "notes_on_the_results": {"notes": ["Carrier masses, by BoltzTraP2 on the DFT code's bands in r²SCAN+rVV10 without spin–orbit coupling, whose gap is 0.10 eV. They are averaged over the carriers in all of a band edge's valleys at 300 K, with one relaxation time. Below, k is in the reciprocal axes of the conventional cell. The figures in these notes are only a guide, and aren't given as values.", "Electrons, whose edge lies at a point near k = (0, 0, 0.11): 0.11 mₑ along a, 0.52 along c and 1.84 along b, with a harmonic mean of 0.27. Their density-of-states mass, with all bands and valleys, is 0.69 mₑ. At the edge's own wavevector, the next band lies 0.86 eV higher. Among the states within 0.1 eV of the edge, that vertical distance falls to about 0.09 eV.", "Holes, whose edge lies at Γ: 0.060 mₑ along a, 0.32 along c and 0.56 along b, with a harmonic mean of 0.14. Their density-of-states mass, with all bands and valleys, is 0.20 mₑ. At the edge's own wavevector, the next band lies 0.53 eV lower. Among the states within 0.1 eV of the edge, that vertical distance falls to about 0.41 eV.", "With a gap under 0.1 eV the masses are unsure, since a slight error in the levels could close it, or change a light mass greatly."]}, "run_times": {"this_property": ["r²SCAN+rVV10 single point with band energies, 6 runs (10 atoms, 90 k-points): from 9 s (bands at 48 k-points) to 20 s (bands at 320 k-points) on 16 vCPUs (AMD EPYC), summing to 78 s.", "BoltzTraP2, band interpolation and Boltzmann transport (10 atoms, 4 bands, 693 irreducible k-points): 15 s on 4 vCPUs (Intel Xeon).", "Together these used 22 vCPU-minutes."]}}